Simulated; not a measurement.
{"formula": "Rb3SrPb2F9", "space_group": "P-3m1", "property": "spin–orbit splittings at the band edges", "method": {"name": "r²SCAN with spin–orbit coupling", "program": "dft", "known_error": "In our tests on 11 semiconductors with no atom heavier than tellurium, r²SCAN's split-off energies were typically 5% under the measured ones (in Carrier and Wei, arXiv:cond-mat/0403409), while its gaps are usually too narrow, and its spin splittings have had only one test against measurement (Sakano et al., arXiv:1205.3005)."}, "notes": ["The bands, and so the gap, were made self-consistent with spin–orbit coupling, with no atom moved.", "The crystal has an inversion, which with time reversal keeps every level twofold, so no band's spins are split.", "The remaining notes are on the crystal's structure and ground state.", "Without spin–orbit coupling, the gap in r²SCAN of a halide of Tl or Pb is typically about 10% too narrow.", "With spin–orbit coupling a gap in r²SCAN is usually too narrow, so it needn't be nearer the real one than the gap without."], "values": {"r²SCAN_gap_without_the_coupling_eV": 4.19, "r²SCAN_gap_with_the_coupling_eV": 3.67, "valence_top_at": "Γ", "conduction_bottom_at": "Γ", "valence_spin_splitting_meV": 0, "valence_spin_splitting_coefficient_α_eV_Å": 0, "conduction_spin_splitting_meV": 0, "conduction_spin_splitting_coefficient_α_eV_Å": 0}, "structure": {"cell": {"a": 6.728, "c": 8.38}, "sites": [["Rb", "1a", 0, 0, 0], ["Rb", "2d", "1/3", "2/3", 0.2743], ["Sr", "1b", 0, 0, 0.5], ["Pb", "2d", "1/3", "2/3", 0.8219], ["F", "3e", 0.5, 0, 0], ["F", "6i", 0.1576, 0.8424, 0.6793]], "relaxed_in": "r²SCAN", "starting_structure": "a calculated one from the Alexandria database"}, "ground_state": {"method": "r²SCAN", "program": "dft", "energy_above_hull_meV_per_atom": 73, "magnetic_order": "none"}, "notes_on_the_results": {"notes": ["Without the coupling, neither edge is a threefold level that lies clear of the other bands, so no split-off energy is given."]}, "run_times": {"this_property": ["r²SCAN+SOC single point with band energies (15 atoms, 36 k-points, with a search for the band edges over many further k-points): 9 s on 16 vCPUs (Intel Xeon)."]}}